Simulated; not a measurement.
{"material": "amorphous Si₆₂Ta₃₈ oxide", "family": "silicate, aluminate and oxynitride glasses", "design": {"Al": 0, "Mg": 0, "Sr": 0, "La": 0, "Y": 0, "Sc": 0, "Ta": 38, "Ti": 0, "nitrogen": 0}, "nominal_atomic_percent": {"Si": 19.44, "Ta": 11.91, "O": 68.65}, "method": "A learned potential (a NEP fitted to r²SCAN) cooled 16 melts of about 402 atoms from 3782 K at 7 K/ps in LAMMPS. Anions were kept from pairing in the melts, and any percentage of N in the name is of the anions. The densities and neighbours are the potential's, at 300 K, over the 16 that stayed amorphous. The mean coordination counts the anions around a cation, which lie within 2.1 Å of Si and 2.6 Å of Ta. The neighbours are counted in the same way. The rest are means over small cells, which the potential quenched faster. r²SCAN in the DFT code relaxed the atoms without spin, in a cell whose volume the potential had set, and HSE06 was run on the result. A gap lies between a cell's highest filled and lowest empty levels at Γ, so tail and defect states count. The formation energy is from the elements' crystals and O₂ and N₂ molecules, with no correction. The quench is many orders of magnitude faster than any real melt's, and the glass has no hydrogen or pores, so a deposited film may be denser or lighter. This composition may crystallise or unmix when it is really melted.", "check_against_measurements": {"summary": "This method's density was compared with 56 measurements on bulk silicate, aluminate and oxynitride glasses, of which 23 were new after the potential's last refit. It was 4% low on average and 11% low at worst, in the only glass with Ta, and a change between two glasses was off by 3.7% (root mean square). Only one glass had Ti, and every one with nitrogen also had Mg, Sr, Sc, Y or La. The number density is the same quantity over the known mean mass, so it has the same errors. No deposited film was compared, and nor was any gap, formation energy or coordination number.", "properties": {"density": {"bar": "met", "least_change_taken_as_resolved": "8%"}, "number density": {"bar": "met", "least_change_taken_as_resolved": "8%"}}}, "density_g_per_cm3": {"mean": 4.005, "standard_error": 0.02}, "atoms_per_nm3": {"mean": 63.47, "standard_error": 0.343}, "mean_coordination": {"mean": 4.449, "standard_error": 0.004}, "formation_energy_ev_per_atom": {"mean": -2.921, "standard_error": 0.007}, "r2scan_gap_ev": {"mean": 4.014, "standard_error": 0.149}, "hse06_gap_ev": {"mean": 5.158, "standard_error": 0.151}, "each_glass_density_g_per_cm3": [4.019, 4.009, 4.119, 4.092, 4.037, 3.885, 4.066, 4.013, 4.004, 3.909, 3.906, 4.01, 3.926, 4.128, 4.07, 3.892], "neighbours": {"Si": {"O": {"number": 4.001, "distance_angstrom": 1.624}}, "Ta": {"O": {"number": 5.18, "distance_angstrom": 1.952}}}, "small_cells": {"asked": 6, "relaxed": 6, "with_hse06": 6, "whose_relaxation_ended_early": 0, "with_crystalline_order": 0}, "run_times": ["a learned potential's quench at 7 K/ps in LAMMPS, 4 melts to a run, 4 runs (402 atoms): 2,540 to 2,644 s each on 4 vCPUs (Intel Xeon).", "a learned potential's quench of 6 small cells in LAMMPS (83 atoms): 196 s on 4 vCPUs (AMD EPYC).", "r²SCAN relaxation, 6 runs (83 atoms): 50 to 68 s each on 16 vCPUs (AMD EPYC).", "r²SCAN single point, 6 runs (83 atoms): 6 to 12 s each on 16 vCPUs (AMD EPYC, Intel Xeon).", "HSE06 single point, 6 runs (83 atoms): 17 to 25 s each on 16 vCPUs (AMD EPYC, Intel Xeon)."]}